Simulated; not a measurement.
{"formula": "MnCo2", "space_group": "I4/mmm", "property": "optical response and colour of a metal", "method": {"name": "r²SCAN", "program": "dft", "known_error": "In our tests on 21 metals, its reflectance near 633 nm missed the measured one by 4 percentage points in the median, but by 19 to 28 in copper, TiN and AuAl₂, and in an earlier test by 38 in VN."}, "notes": ["The spectrum is that of independent particles, without local fields or spin–orbit coupling. The free electrons' damping isn't calculated, but taken as 0.1 eV. The transitions between bands are smeared by 0.1 eV, and their lifetimes, which would smooth peaks and dips, are left out.", "A reflectance is a flat surface's at normal incidence, and the colour is that of its mirror reflection in daylight. They and ε are means over polarisations. The film is free-standing and has that mean ε, and the sunlight is AM1.5G. The sphere is far smaller than the wavelength, and a value for a range is a mean over photon energy. The dip is the lowest clear local minimum from 390 to 750 nm, and its place is only rough.", "These are the figures of the magnetic order that is given, and can change much with that order. The plasma energy and colour can be far off if the moments are false.", "The lowest plasmon is taken as the first energy at which ε₁ rises through zero with an ε₂ under 2, or under 5 if that zero is sharp. The strongest peak of energy loss can lie far higher. Over 8 eV ε₁ often grazes zero, so the plasmon can be many eV wide, and another zero could have counted. Its energy hasn't been tested against measurement.", "The remaining notes are on the crystal's structure and ground state.", "r²SCAN puts the magnetic metals Cr, Fe and Co too low in energy beside many of their compounds, so one that has been made can seem unstable, most of all where that element is among its competing phases.", "r²SCAN can give a metal moments that are too large, or that the real one lacks, and can choose the wrong order.", "r²SCAN's large moments on Mn made several metals' volumes over 5% too large in our tests."], "caution": "The crystal's structure or ground state is in some doubt; see the notes after the results.", "values": {"unscreened_plasma_energy_of_free_electrons_eV": 5.39, "least_unscreened_plasma_energy_over_polarisations_eV": 5.21, "polarisation_of_plasmon_and_onset": "none, as they are those of the mean ε", "lowest_plasmon_eV": 15.76, "interband_onset_eV": null, "reflectance_percent": {"450 nm": 51, "550 nm": 53, "633 nm": 58, "650 nm": 58}, "permittivity_at_633_nm": {"ε1": -2.5, "ε2": 21}, "dip_in_reflectance": {"wavelength_nm": 500, "reflectance_percent": 51}, "interband_ε2": {"0.5 eV": 49, "0.75 eV": 37, "1 eV": 27, "1.25 eV": 23, "1.5 eV": 21, "2 eV": 20, "3 eV": 18, "5 eV": 6.8}, "plasmonic_quality_−ε1/ε2_at_633_nm": 0.12, "colour_CIELAB": {"L*": 78, "a*": 3, "b*": 2, "C*": 3}, "sunlight_absorbed_by_an_opaque_piece_percent": 40, "daylight_through_a_10_nm_film_percent": 24, "width_of_hyperbolic_range_eV": 0.0, "absorption_of_a_small_sphere_in_water_um2_per_um3": {"400 to 700 nm": 14, "700 to 1350 nm": 5.7}, "mean_interband_ε2_from_800_to_2500_nm": 30}, "structure": {"cell": {"a": 2.853, "c": 8.674}, "sites": [["Mn", "2a", 0, 0, 0], ["Co", "4e", 0, 0, 0.3243]], "relaxed_in": "r²SCAN", "starting_structure": "a calculated one from the Alexandria database"}, "ground_state": {"method": "r²SCAN", "program": "dft", "energy_above_hull_meV_per_atom": 13, "magnetic_order": "ferromagnetic"}, "notes_on_the_results": {"notes": ["The free electrons' plasma energy is 5.39 eV (5.2 across c and 5.7 along c). The mean ε₁ first rises through zero at 1.50 eV, but with an ε₂ of 22 that is too damped to count as a plasmon. The lowest zero that is sharp, or has little loss, is the plasmon at 15.76 eV.", "Up to 8 eV, the mean ε₂ of the transitions between bands has a local peak of 50 at 0.5 eV. It is already over 1 at 0.3 eV, the lowest energy that is looked at, so no onset is given. A clear window, in which it stays under 1 just above the plasmon, is looked for only where the plasmon lies under 5 eV.", "At 633 nm, by axis, ε is −6.1 + 20i across c and 4.6 + 22i along c. Depending on the polarisation, it reflects 60% across c and 52% along c, a contrast of 8 points.", "The absorption of a small sphere of it in water has no strong, clear peak between 0.5 and 5 eV, but rises to 78 μm² per μm³ by 5 eV. The sphere's plasmon needs ε₁ near −3.5 and a small ε₂.", "From 1.31 eV to 2.47 eV, ε₁ is negative for one polarisation and positive for another, and that is the widest of several such stretches. But to count as hyperbolic it has to be larger in size than ε₂ in both, and no such range is 0.05 eV wide. Within that stretch it comes nearest at 1.87 eV, where ε is −6.0 + 25i across c and 5.4 + 22i along c.", "The remaining notes are on the crystal's structure and ground state.", "The crystal's relaxation moved far from the starting structure.", "The crystal lies 13 meV per atom above another structure of this formula, one from our own calculations in space group Cmmm."]}, "run_times": {"this_property": ["r²SCAN single point with independent-particle optics (3 atoms, 6,561 k-points, 57 bands, k·p interpolation between the k-points, spin-polarised): 4.0 min on 4 vCPUs (Intel Xeon)."]}}